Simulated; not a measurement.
{"formula": "Li2RhAl", "space_group": "F-43m", "property": "plasma frequency and Fermi velocity", "method": {"name": "r²SCAN", "program": "The DFT code and BoltzTraP2 26.3.1", "known_error": "In our tests on 28 metals, its plasma frequencies missed the measured ones by 13% in the median and were mostly too high, most of all in the magnets Fe and FeSn, at 1.7 and 2.6 times the measured."}, "notes": ["BoltzTraP2 interpolated the bands from 145 irreducible k-points. The sums over the Fermi surface are at 300 K, without spin–orbit coupling. The plasma frequency is Drude's, unscreened. All electrons are taken to have one mean free path λ, which isn't calculated. Correlations that make electrons heavier are left out."], "structure": {"cell": {"a": 5.959}, "sites": [["Li", "4a", 0, 0, 0], ["Li", "4c", 0.25, 0.25, 0.25], ["Rh", "4b", 0.5, 0.5, 0.5], ["Al", "4d", 0.75, 0.75, 0.75]], "relaxed_in": "r²SCAN", "starting_structure": "a measured one from the Crystallography Open Database"}, "values": {"plasma_frequency_eV": 6.77, "rms_fermi_velocity_1e5_m_per_s": 8.77, "resistivity_times_mean_free_path_1e-16_ohm_m2": 9.54}, "ground_state": {"method": "r²SCAN", "program": "dft", "energy_above_hull_meV_per_atom": 99, "magnetic_order": "none"}, "notes_on_the_results": {"notes": ["On their own k-mesh, these sums have 0.30 states per eV and atom at the Fermi level."]}, "run_times": {"this_property": ["r²SCAN single point with band energies, 3 runs (4 atoms, 1,024 k-points): from 7 s (bands at 56 k-points) to 9 s (bands at 320 k-points) on 4 vCPUs (AMD EPYC), summing to 25 s.", "BoltzTraP2, band interpolation and Boltzmann transport, 2 runs (4 atoms, 3 bands): 7 s (145 irreducible k-points) and 8 s (56 irreducible k-points) on 4 vCPUs (AMD EPYC).", "Together these used 2.7 vCPU-minutes."]}}